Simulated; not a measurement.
{"formula": "RbCrF6", "space_group": "R-3", "property": "electric field gradients and quadrupole couplings", "method": {"name": "r²SCAN+U (U = 1 eV on Cr)", "program": "dft", "known_error": "In our tests on 74 crystals, none a known magnet or with a U, 83 quadrupole couplings lay typically 10% from the measured ones, but small ones can be far off, and in four salts with nearly degenerate d orbitals Fe's Mössbauer splittings were mostly 1.6 to 3 times too large."}, "notes": ["The gradients are for atoms at rest. Vzz is the tensor's principal value of largest size. A coupling is the size of eQVzz/h, for the isotope's tabulated quadrupole moment Q (Stone, IAEA, INDC(NDS)-0833, 2021).", "The gradients are those of the magnetic state, whose order, uneven filling of the orbitals or slight distortion can give a site a gradient or an asymmetry that the structure's symmetry forbids. Where it makes a site's atoms differ, the largest is given. An NQR line leaves out the hyperfine field of that order, which would split it.", "The remaining notes are on the crystal's structure and ground state.", "In our tests on five chlorides and bromides, the gap in r²SCAN with a U was up to 1.5 eV too narrow. We have tested no fluoride, whose gap may be several eV too narrow.", "r²SCAN+U can choose the wrong magnetic order, or give one to a crystal that really has none."], "caution": "The crystal's structure or ground state is in some doubt; see the notes after the results.", "values": {"sites": {"Rb": {"Vzz_1e21_V_per_m2": 1.49, "asymmetry": 0.0, "Vzz_axis": "along c", "isotope": "87Rb", "quadrupole_coupling_size_MHz": 4.81, "highest_NQR_line_MHz": 2.41}, "Cr": {"Vzz_1e21_V_per_m2": -12.5, "asymmetry": 0.0, "isotope": "53Cr", "quadrupole_coupling_size_MHz": 45.4, "highest_NQR_line_MHz": 22.7}, "F": {"Vzz_1e21_V_per_m2": 9.67, "asymmetry": 0.47}}}, "structure": {"cell": {"a": 7.46, "c": 7.44}, "sites": [["Rb", "3a", 0, 0, 0], ["Cr", "3b", 0, 0, 0.5], ["F", "18f", 0.0591, 0.2165, 0.6371]], "relaxed_in": "r²SCAN+U (U = 1 eV on Cr)", "starting_structure": "a calculated one from the Materials Project"}, "ground_state": {"method": "r²SCAN+U", "program": "dft", "energy_above_hull_meV_per_atom": 0, "magnetic_order": "ferromagnetic", "kind_of_order_is_decided_in_this_method": false}, "notes_on_the_results": {"notes": ["The remaining notes are on the crystal's structure and ground state.", "The magnetic order is undecided, since the lowest states are too close to rank with confidence.", "The electrons with a U may settle in several states, and this is the lowest that a search found in this cell."]}, "run_times": {"this_property": ["r²SCAN+U single point with electric field gradients (8 atoms, 432 k-points, spin-polarised): 36 s on 4 vCPUs (AMD EPYC)."]}}